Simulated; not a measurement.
{"formula": "Ca2Ge", "space_group": "Fm-3m", "property": "point defect", "of": {"defect": "interstitial Ge"}, "method": {"name": "DD-RSH-CAM supercell at one k-point, with the atoms held where r²SCAN left them after a search in PBEsol, and corrected for its size", "program": "VASP 6.6.1, with our DFT code for the band gap and the permittivities, and pydefect 0.10.1 for the correction"}, "notes": ["Each charge's spin was chosen at a k-point that splits degenerate levels, and in PBEsol unless another came close there, so a higher one may be the true one. Only the nearest neighbours are listed, so longer bonds may be left out."], "caution": "Some of these results are doubtful; see the notes after them.", "structure": {"cell": {"a": 7.172}, "sites": [["Ca", "8c", 0.25, 0.25, 0.25], ["Ge", "4a", 0, 0, 0]], "relaxed_in": "r²SCAN", "starting_structure": "a calculated one from the Materials Project"}, "values": {"host_band_gap_eV": 1.1, "stable_charges": [2, 1, 0], "further_charges_may_be_stable": true, "transition_levels": [{"charges": "+2/+1", "above_valence_band_eV": 0.67, "below_conduction_band_eV": 0.43}, {"charges": "+1/0", "above_valence_band_eV": null, "below_conduction_band_eV": null}]}, "ground_state": {"method": "r²SCAN", "program": "our DFT code", "energy_above_hull_meV_per_atom": 0, "magnetic_order": "none"}, "notes_on_the_results": {"notes": ["Charges from +4 to 0 were calculated, in a supercell of 48 atoms whose images lie 12.4 Å apart. There, at one mean-value k-point, away from Γ, VASP relaxed 19 defect structures with PBEsol, and then, with r²SCAN, the best at each charge that the defect held. A relaxation stops, often at its first step in the second functional, once it is predicted to gain under 4 meV more in the first or 8 meV in the second, and that gain is counted. One that runs out of steps may have up to 50 meV left. The size correction (after Kumagai and Oba) uses a static permittivity of 15.9.", "VASP then ran DD-RSH-CAM on three of the defect's structures and on the perfect cell, with the atoms held. Those are the states that were stable in r²SCAN or might become so, and the hybrid hasn't tested any other charge. The valence-band top is the perfect cell's highest level, moved by r²SCAN's step from its k-point to the true top, and the gap of 1.1 eV is DD-RSH-CAM's by our DFT code. DD-RSH-CAM's share of exact exchange falls from 100% at short range to 10% at long range, which is the inverse of the crystal's electronic permittivity, and is half way between at 0.4 Å.", "A carrier that is widely spread in r²SCAN isn't shown to be localised in the hybrid. In so small a cell its exchange with itself and the size correction then make its level too deep, so that isn't settled.", "As the Fermi level rises through the gap, the defect's charge goes from +2 to +1, then 0. (+2/+1) lies 0.67 eV above the valence-band top and 0.43 eV below the conduction-band bottom. (+1/0) isn't settled, and came out 0.91 eV above the valence-band top and 0.20 eV below the conduction-band bottom. No negative state was found to be stable in the gap.", "Counting from the valence-band top, the study from r²SCAN's energies, in HSE06's gap of 1.0 eV, has (+2/+1) at 0.61 eV; (+1/0) at 0.88 eV. That puts (+2/+1) 0.42 eV and (+1/0) 0.15 eV below HSE06's conduction-band bottom.", "At a charge of +2, it has 8 Ca at 3.16 Å and 6 Ge at 3.52 Å. At a charge of +1, with one unpaired electron and 37% of the atoms' spin on one Ge, it has 8 Ca at 3.07 to 3.23 Å and 6 Ge at 3.28 to 3.70 Å. At a charge of 0, with two unpaired electrons and 41% of the atoms' spin on one Ge, it has 8 Ca at 3.02 to 3.22 Å and 3 Ge at 3.11 to 3.65 Å.", "No run was made at a negative charge, since the search stops where PBEsol shows no level of the defect's own for more electrons, so such a state isn't ruled out.", "In r²SCAN another spin lay about as low at a charge of 0. The hybrid wasn't run with that spin, so such a charge may be more stable than it seems here.", "The remaining notes are on the crystal's structure and ground state.", "At its size, the gap in r²SCAN is typically 20 to 40% too narrow, by our tests, and can be under half the real one."], "on_the_method": {"known_error": "This sort of defect wasn't checked systematically, but donors' levels deeper than 0.1 eV were 0.4 eV from measured ones on average, and anion vacancies' 0.2 eV."}}, "run_times": {"this_property": ["Our DFT code, r²SCAN DFPT permittivity and Born charges with their ground state (3 atoms, 6×6×6 k-mesh, further k-points of its own for the field's response): 22 s on 4 vCPUs (Intel Xeon).", "Our DFT code, RPA@r²SCAN dielectric matrix at one q-point with its ground state (3 atoms, 2×2×2 k-mesh, 828 empty bands, 150 eV screening cutoff): 15 s on 4 vCPUs (Intel Xeon).", "Our DFT code, DD-RSH-CAM single point (3 atoms, 6×6×6 k-mesh): 11 s on 16 vCPUs (Intel Xeon).", "Our DFT code, DD-RSH-CAM's screened stand-in single point with band energies (3 atoms, 6×6×6 k-mesh, bands at 2 k-points): 10 s on 16 vCPUs (AMD EPYC).", "Our DFT code, r²SCAN single point (3 atoms, 5×5×5 k-mesh): 4 s on 4 vCPUs (Intel Xeon).", "Our DFT code, HSE06 single point with band energies (3 atoms, 6×6×6 k-mesh, bands at 2 k-points): 12 s on 16 vCPUs (Intel Xeon).", "Our DFT code, r²SCAN single point with band energies (3 atoms, 6×6×6 k-mesh, bands at 4 k-points): 5 s on 4 vCPUs (Intel Xeon).", "Our DFT code, r²SCAN DFPT Γ-point phonons, permittivity and Born charges with their ground state (3 atoms, 6×6×6 k-mesh, further k-points of its own for the field's response): 25 s on 4 vCPUs (Intel Xeon).", "pydefect, finite-size charge corrections, 18 runs: 1 to 5 s each on 4 vCPUs, summing to 37 s.", "Its runs, timed or not, include those on the perfect crystal, and the semilocal search for the defect's structures."]}}